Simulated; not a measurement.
{"material": "amorphous LaYO₃ on InGaAs₂", "family": "amorphous insulators on silicon, germanium and other cubic channels", "design": {"channel": "InGaAs2", "host": "La", "guest": "Y", "share": 0.5, "nitrogen": 0}, "what": "one periodic stack of amorphous LaYO₃ and InGaAs₂(001), with two interfaces", "formula": "Ga24In24La26Y26As40O90", "method": "A stack is periodic, with two abrupt interfaces on InGaAs₂(001), and has no native oxide, interlayer, hydrogen or fixed charge. Both of the channel's faces end in Ga and In. The insulator has just enough extra anions to take the electrons of the faces' cut bonds. The channel is an unstrained, ordered cell of eight atoms, and not a random alloy. The insulator was melted and quenched between the faces by the learned potential PET-MAD, with every mass set to 25 u, under restraints that keep the channel whole, its back bonds free of anions, the anions apart and the film unpolarised. Then r²SCAN relaxed it for up to about eight steps at one k-point, with the channel's inner planes held, and lined up the two sides by the potentials at their atoms. The insulator's edges are medians over 6 cells of the glass alone, which PET-MAD quenched and r²SCAN relaxed. They are from PBE0 with 1/ε∞ of exact exchange, in one snapshot of PET-MAD's zero-point and 300 K vibrations. The channel's edges are HSE06's at r²SCAN's lattice, with the valence edge raised as spin–orbit coupling raises r²SCAN's. The code is our DFT code, but for the channel's lattice and spin–orbit shift and the glass's ε∞, which are VASP's.", "check_against_measurements": {"summary": "This method failed its check, against internal photoemission from one group on 12 channels and photoemission from seven groups on silicon. Between channels, a change in the insulator's conduction edge over the channel's valence edge was 0.68 eV off (root mean square), where 0.5 was allowed and predicting no change gives 0.70. A change of insulator was 0.69 eV off for electrons, against 0.64, and 0.87 for holes, against 0.92. Without silica, both were about twice as far off as predicting no change. Against internal photoemission, the conduction edges of insulators other than silica lay 0.5 eV too low on silicon, on average, and 0.5 eV too high on germanium. Barriers for holes were 0.7 eV too high on average, and Al₂O₃'s and HfO₂'s on silicon 0.9 to 2.3 eV too high. Nine of the alloy channels weren't compared, SiGe among them. The channel's gap, which the barrier for electrons subtracts, is unchecked, as are the density, the permittivity and the bonds.", "properties": {}}, "caveats": ["The potential feels no long-range field, and it sets where the ions near the interface end up, and so the interface's dipole. Melting eight pairs again in r²SCAN moved their mean barriers by up to 0.7 eV, and the standard errors leave that out.", "A stack has a gap if r²SCAN gives it over 0.3 eV at its one k-point. The others are averaged in, and the mean is unsound if they are the majority.", "By our own rule, a cell is partly crystallised if its cations' strongest Bragg peak is over half a perfect crystal's. Glassy ones have 0.15 to 0.4 of it, and some lie between.", "The hybrid's gaps of these glasses can miss those of real films by about 2 eV either way. Silica's is 9.9 eV against a measured 8.9 (Afanas'ev and Stesmans, 2000)."], "this_stack": {"electron_barrier_ev": 2.718, "hole_barrier_ev": 2.147, "r2scan_gap_at_one_k_point_ev": 1.434}, "mean_of_all_stacks": {"electron_barrier_ev": 2.634, "hole_barrier_ev": 2.231, "percent_with_a_gap": 100.0}, "partly_crystallised": false, "strongest_bragg_peak_of_the_cations": 0.29, "mean_atom_of_the_channel_faces": {"bonds_to_insulator_anions": 2.188, "bonds_to_insulator_cations": 0.0, "bonds_along_the_face": 0.0, "share_with_under_four_bonds": 0.0}, "largest_force_left_ev_angstrom": 0.42, "quench_ps": 13.8, "structure_from_learned_potential": {"lattice_angstrom": [[11.782, 0.0, 0.0], [0.0, 11.782, 0.0], [0.0, 0.0, 32.994]], "sites_fractional": [["Ga", 0.0191, 0.9904, 0.4452], ["In", 0.2184, 0.2277, 0.4464], ["Ga", 0.9854, 0.5224, 0.4475], ["In", 0.2716, 0.7738, 0.4655], ["Ga", 0.4875, 0.9871, 0.445], ["In", 0.7888, 0.2951, 0.4415], ["Ga", 0.5085, 0.5253, 0.4408], ["In", 0.7312, 0.7365, 0.4611], ["As", 0.1109, 0.3849, 0.4057], ["As", 0.3842, 0.1313, 0.4036], ["As", 0.1301, 0.86, 0.4049], ["As", 0.3798, 0.647, 0.4042], ["As", 0.6162, 0.3803, 0.4009], ["As", 0.8919, 0.1265, 0.4043], ["As", 0.6199, 0.8695, 0.4053], ["As", 0.875, 0.6451, 0.4037], ["Ga", 0.0032, 0.2533, 0.3575], ["In", 0.2501, 0.9979, 0.3583], ["Ga", 0.0029, 0.7522, 0.3579], ["In", 0.2549, 0.506, 0.3595], ["Ga", 0.5014, 0.2515, 0.3564], ["In", 0.7501, 0.0009, 0.3588], ["Ga", 0.5018, 0.7537, 0.3573], ["In", 0.7548, 0.5081, 0.357], ["As", 0.1151, 0.125, 0.3124], ["As", 0.385, 0.375, 0.3124], ["As", 0.1151, 0.625, 0.3124], ["As", 0.385, 0.875, 0.3124], ["As", 0.6151, 0.125, 0.3124], ["As", 0.885, 0.375, 0.3124], ["As", 0.6151, 0.625, 0.3124], ["As", 0.885, 0.875, 0.3124], ["Ga", 0.0, 0.0, 0.2678], ["In", 0.25, 0.25, 0.2678], ["Ga", 0.0, 0.5, 0.2678], ["In", 0.25, 0.75, 0.2678], ["Ga", 0.5, 0.0, 0.2678], ["In", 0.75, 0.25, 0.2678], ["Ga", 0.5, 0.5, 0.2678], ["In", 0.75, 0.75, 0.2678], ["As", 0.1151, 0.375, 0.2232], ["As", 0.385, 0.125, 0.2232], ["As", 0.1151, 0.875, 0.2232], ["As", 0.385, 0.625, 0.2232], ["As", 0.6151, 0.375, 0.2232], ["As", 0.885, 0.125, 0.2232], ["As", 0.6151, 0.875, 0.2232], ["As", 0.885, 0.625, 0.2232], ["Ga", 0.0, 0.25, 0.1785], ["In", 0.25, 0.0, 0.1785], ["Ga", 0.0, 0.75, 0.1785], ["In", 0.25, 0.5, 0.1785], ["Ga", 0.5, 0.25, 0.1785], ["In", 0.75, 0.0, 0.1785], ["Ga", 0.5, 0.75, 0.1785], ["In", 0.75, 0.5, 0.1785], ["As", 0.1151, 0.125, 0.1339], ["As", 0.385, 0.375, 0.1339], ["As", 0.1151, 0.625, 0.1339], ["As", 0.385, 0.875, 0.1339], ["As", 0.6151, 0.125, 0.1339], ["As", 0.885, 0.375, 0.1339], ["As", 0.6151, 0.625, 0.1339], ["As", 0.885, 0.875, 0.1339], ["Ga", 0.9965, 0.0071, 0.0906], ["In", 0.2557, 0.2423, 0.0896], ["Ga", 0.0001, 0.4967, 0.0919], ["In", 0.2559, 0.7461, 0.0898], ["Ga", 0.5021, 0.9988, 0.0871], ["In", 0.7561, 0.2459, 0.0852], ["Ga", 0.5074, 0.4952, 0.0885], ["In", 0.7399, 0.7585, 0.0901], ["As", 0.1155, 0.3715, 0.0484], ["As", 0.3816, 0.115, 0.0415], ["As", 0.1113, 0.8747, 0.0505], ["As", 0.3941, 0.6225, 0.0437], ["As", 0.6256, 0.3793, 0.0383], ["As", 0.901, 0.1274, 0.0375], ["As", 0.6245, 0.8815, 0.0363], ["As", 0.8659, 0.6101, 0.0531], ["Ga", 0.0399, 0.2569, 0.9923], ["In", 0.2095, 0.0138, 0.0002], ["Ga", 0.9893, 0.7313, 0.0169], ["In", 0.2604, 0.4779, 0.0055], ["Ga", 0.4857, 0.2632, 0.0017], ["In", 0.809, 0.9618, 0.9951], ["Ga", 0.5213, 0.7329, 0.9972], ["In", 0.7492, 0.5296, 0.9918], ["Y", 0.1498, 0.0773, 0.7523], ["La", 0.9272, 0.6868, 0.8153], ["O", 0.3744, 0.3606, 0.98], ["O", 0.1235, 0.7097, 0.7994], ["La", 0.2132, 0.0396, 0.5283], ["O", 0.9062, 0.8094, 0.978], ["La", 0.8372, 0.4254, 0.8812], ["O", 0.6784, 0.5962, 0.5722], ["O", 0.1163, 0.147, 0.5764], ["Y", 0.5125, 0.9094, 0.5345], ["O", 0.0046, 0.3463, 0.9495], ["La", 0.2853, 0.2927, 0.6974], ["O", 0.4712, 0.4547, 0.7918], ["O", 0.107, 0.1728, 0.6969], ["O", 0.4699, 0.152, 0.6965], ["O", 0.4811, 0.2061, 0.5656], ["La", 0.5004, 0.2667, 0.4947], ["O", 0.9492, 0.9477, 0.6643], ["O", 0.282, 0.8195, 0.8555], ["La", 0.7635, 0.7173, 0.7108], ["O", 0.6235, 0.4537, 0.8954], ["La", 0.4562, 0.5156, 0.9291], ["O", 0.0965, 0.6357, 0.9947], ["O", 0.2843, 0.2506, 0.5058], ["O", 0.9093, 0.8436, 0.5758], ["La", 0.7595, 0.741, 0.91], ["La", 0.7792, 0.5073, 0.6301], ["La", 0.4787, 0.5741, 0.7348], ["O", 0.3908, 0.9027, 0.4791], ["Y", 0.7448, 0.7655, 0.5637], ["O", 0.1533, 0.1616, 0.9729], ["O", 0.8535, 0.5597, 0.9417], ["Y", 0.0061, 0.7846, 0.6321], ["Y", 0.9592, 0.9606, 0.8223], ["O", 0.6831, 0.8547, 0.509], ["La", 0.5975, 0.5521, 0.8326], ["O", 0.9353, 0.2662, 0.8495], ["Y", 0.228, 0.7298, 0.9616], ["O", 0.3724, 0.6784, 0.6406], ["O", 0.3635, 0.9628, 0.5694], ["O", 0.0361, 0.5062, 0.8691], ["La", 0.3937, 0.2867, 0.8181], ["O", 0.0731, 0.5979, 0.4856], ["O", 0.4556, 0.9103, 0.7934], ["O", 0.6089, 0.3899, 0.6274], ["O", 0.4577, 0.4177, 0.6968], ["O", 0.2585, 0.9376, 0.7294], ["Y", 0.223, 0.006, 0.8664], ["O", 0.9343, 0.6045, 0.7501], ["O", 0.3068, 0.6908, 0.7391], ["Y", 0.434, 0.8279, 0.8926], ["Y", 0.8117, 0.4704, 0.757], ["La", 0.4547, 0.0722, 0.6257], ["O", 0.7981, 0.1269, 0.5616], ["Y", 0.1048, 0.0714, 0.6401], ["Y", 0.2755, 0.8335, 0.7862], ["O", 0.4351, 0.9, 0.6659], ["O", 0.9482, 0.3412, 0.7638], ["Y", 0.4497, 0.5003, 0.6343], ["La", 0.7694, 0.045, 0.4992], ["O", 0.6684, 0.6056, 0.7626], ["La", 0.2253, 0.4889, 0.5125], ["O", 0.2421, 0.1983, 0.86], ["Y", 0.4996, 0.574, 0.5331], ["O", 0.6373, 0.9068, 0.5945], ["O", 0.8019, 0.1907, 0.7161], ["O", 0.4169, 0.7556, 0.9553], ["O", 0.8463, 0.9873, 0.9353], ["La", 0.0939, 0.3283, 0.8141], ["O", 0.5154, 0.2008, 0.9521], ["O", 0.9689, 0.4144, 0.6364], ["O", 0.648, 0.1522, 0.6325], ["O", 0.7777, 0.6184, 0.857], ["O", 0.7097, 0.2338, 0.4928], ["O", 0.0425, 0.0191, 0.8825], ["Y", 0.2693, 0.7999, 0.6814], ["O", 0.8105, 0.061, 0.8446], ["O", 0.1962, 0.4835, 0.7978], ["O", 0.4892, 0.7438, 0.5672], ["O", 0.9421, 0.1788, 0.6355], ["O", 0.1182, 0.6749, 0.6768], ["O", 0.1729, 0.8881, 0.6306], ["O", 0.9119, 0.8171, 0.8692], ["La", 0.5064, 0.9797, 0.729], ["O", 0.4277, 0.628, 0.8743], ["La", 0.3202, 0.2091, 0.9257], ["O", 0.7819, 0.4203, 0.6958], ["O", 0.5578, 0.0551, 0.49], ["Y", 0.0053, 0.7588, 0.5232], ["O", 0.1848, 0.9103, 0.9493], ["O", 0.879, 0.4254, 0.4714], ["O", 0.1232, 0.0904, 0.4679], ["O", 0.8353, 0.6724, 0.5121], ["O", 0.2489, 0.2255, 0.7701], ["O", 0.1525, 0.9688, 0.8069], ["O", 0.6178, 0.5973, 0.4758], ["La", 0.8057, 0.2107, 0.795], ["Y", 0.1262, 0.5121, 0.6354], ["Y", 0.6603, 0.2698, 0.5767], ["O", 0.1067, 0.7079, 0.9134], ["O", 0.1261, 0.4034, 0.5703], ["Y", 0.1283, 0.5856, 0.741], ["O", 0.2831, 0.1648, 0.6379], ["O", 0.3201, 0.6598, 0.5127], ["O", 0.87, 0.8479, 0.7761], ["O", 0.6681, 0.0466, 0.7676], ["Y", 0.9741, 0.2891, 0.5841], ["O", 0.2853, 0.4104, 0.6394], ["O", 0.2492, 0.5399, 0.9442], ["La", 0.6112, 0.9936, 0.8315], ["O", 0.5971, 0.4044, 0.5315], ["O", 0.5578, 0.1846, 0.8395], ["O", 0.4144, 0.3476, 0.8883], ["O", 0.6131, 0.8309, 0.878], ["Y", 0.045, 0.5303, 0.9369], ["O", 0.127, 0.4315, 0.7015], ["O", 0.9363, 0.9227, 0.4857], ["La", 0.6276, 0.2768, 0.6875], ["La", 0.8, 0.0259, 0.6196], ["La", 0.2862, 0.2889, 0.5817], ["Y", 0.9601, 0.2998, 0.6931], ["Y", 0.8955, 0.1383, 0.8981], ["O", 0.3869, 0.0131, 0.8978], ["O", 0.6228, 0.6415, 0.968], ["O", 0.9661, 0.0844, 0.7724], ["Y", 0.5944, 0.2662, 0.8978], ["O", 0.6743, 0.8832, 0.6951], ["O", 0.5967, 0.6333, 0.6733], ["O", 0.8165, 0.3848, 0.5706], ["O", 0.7409, 0.3993, 0.8141], ["O", 0.172, 0.8467, 0.5183], ["Y", 0.5413, 0.7787, 0.636], ["O", 0.0975, 0.6733, 0.5841], ["O", 0.8415, 0.6927, 0.6465], ["O", 0.7693, 0.2614, 0.9124], ["La", 0.2123, 0.6159, 0.8529], ["Y", 0.0095, 0.8747, 0.9226], ["La", 0.2804, 0.7631, 0.5766], ["O", 0.3749, 0.4859, 0.5697], ["Y", 0.7603, 0.4912, 0.5198], ["La", 0.8353, 0.9988, 0.725], ["O", 0.4181, 0.4552, 0.4798]]}, "structure_after_r2scan": {"lattice_angstrom": [[11.782, 0.0, 0.0], [0.0, 11.782, 0.0], [0.0, 0.0, 32.994]], "sites_fractional": [["Ga", 0.0119, 0.9856, 0.4425], ["In", 0.2131, 0.221, 0.4454], ["Ga", 0.9786, 0.5152, 0.446], ["In", 0.2657, 0.7657, 0.4645], ["Ga", 0.4827, 0.9802, 0.4444], ["In", 0.7823, 0.2855, 0.4412], ["Ga", 0.5038, 0.5162, 0.4397], ["In", 0.7253, 0.7296, 0.4622], ["As", 0.1075, 0.3799, 0.4047], ["As", 0.3816, 0.1278, 0.4029], ["As", 0.1266, 0.8544, 0.4037], ["As", 0.3787, 0.6438, 0.4034], ["As", 0.6142, 0.3752, 0.3996], ["As", 0.8895, 0.1241, 0.4021], ["As", 0.6167, 0.8636, 0.405], ["As", 0.8712, 0.6443, 0.4034], ["Ga", 0.0014, 0.2513, 0.3571], ["In", 0.2472, 0.9945, 0.3587], ["Ga", 0.9999, 0.7493, 0.3576], ["In", 0.2527, 0.5035, 0.36], ["Ga", 0.499, 0.2487, 0.3565], ["In", 0.7464, 0.997, 0.3593], ["Ga", 0.4999, 0.7512, 0.3571], ["In", 0.7528, 0.506, 0.3576], ["As", 0.1151, 0.125, 0.3124], ["As", 0.385, 0.375, 0.3124], ["As", 0.1151, 0.625, 0.3124], ["As", 0.385, 0.875, 0.3124], ["As", 0.6151, 0.125, 0.3124], ["As", 0.885, 0.375, 0.3124], ["As", 0.6151, 0.625, 0.3124], ["As", 0.885, 0.875, 0.3124], ["Ga", 0.0, 0.0, 0.2678], ["In", 0.25, 0.25, 0.2678], ["Ga", 0.0, 0.5, 0.2678], ["In", 0.25, 0.75, 0.2678], ["Ga", 0.5, 0.0, 0.2678], ["In", 0.75, 0.25, 0.2678], ["Ga", 0.5, 0.5, 0.2678], ["In", 0.75, 0.75, 0.2678], ["As", 0.1151, 0.375, 0.2232], ["As", 0.385, 0.125, 0.2232], ["As", 0.1151, 0.875, 0.2232], ["As", 0.385, 0.625, 0.2232], ["As", 0.6151, 0.375, 0.2232], ["As", 0.885, 0.125, 0.2232], ["As", 0.6151, 0.875, 0.2232], ["As", 0.885, 0.625, 0.2232], ["Ga", 0.0, 0.25, 0.1785], ["In", 0.25, 0.0, 0.1785], ["Ga", 0.0, 0.75, 0.1785], ["In", 0.25, 0.5, 0.1785], ["Ga", 0.5, 0.25, 0.1785], ["In", 0.75, 0.0, 0.1785], ["Ga", 0.5, 0.75, 0.1785], ["In", 0.75, 0.5, 0.1785], ["As", 0.1151, 0.125, 0.1339], ["As", 0.385, 0.375, 0.1339], ["As", 0.1151, 0.625, 0.1339], ["As", 0.385, 0.875, 0.1339], ["As", 0.6151, 0.125, 0.1339], ["As", 0.885, 0.375, 0.1339], ["As", 0.6151, 0.625, 0.1339], ["As", 0.885, 0.875, 0.1339], ["Ga", 0.999, 0.0059, 0.0893], ["In", 0.2569, 0.2412, 0.0896], ["Ga", 0.0004, 0.4956, 0.0921], ["In", 0.2558, 0.7474, 0.09], ["Ga", 0.5036, 0.9981, 0.0871], ["In", 0.7536, 0.247, 0.0841], ["Ga", 0.5069, 0.4944, 0.0873], ["In", 0.7418, 0.7558, 0.0893], ["As", 0.1162, 0.3714, 0.0496], ["As", 0.3814, 0.1118, 0.0414], ["As", 0.1166, 0.8754, 0.0487], ["As", 0.3938, 0.6264, 0.0442], ["As", 0.6192, 0.3751, 0.0359], ["As", 0.8991, 0.1249, 0.0367], ["As", 0.6238, 0.8794, 0.0359], ["As", 0.8684, 0.6074, 0.0518], ["Ga", 0.0423, 0.2506, 0.9948], ["In", 0.2225, 0.0068, 0.9962], ["Ga", 0.9966, 0.7289, 0.0173], ["In", 0.2484, 0.4946, 0.0066], ["Ga", 0.4668, 0.2634, 0.9988], ["In", 0.8092, 0.9533, 0.9947], ["Ga", 0.5189, 0.7324, 0.9958], ["In", 0.7445, 0.5282, 0.9913], ["Y", 0.1425, 0.0668, 0.7525], ["La", 0.9192, 0.6891, 0.8112], ["O", 0.3678, 0.3784, 0.9822], ["O", 0.1163, 0.692, 0.7974], ["La", 0.2036, 0.029, 0.5272], ["O", 0.9161, 0.8095, 0.9786], ["La", 0.8232, 0.4182, 0.8807], ["O", 0.6656, 0.5853, 0.5696], ["O", 0.1054, 0.1336, 0.5754], ["Y", 0.5064, 0.8991, 0.534], ["O", 0.0353, 0.3438, 0.9509], ["La", 0.2776, 0.2773, 0.6961], ["O", 0.4661, 0.457, 0.7901], ["O", 0.0983, 0.1597, 0.6966], ["O", 0.4589, 0.1414, 0.6954], ["O", 0.4722, 0.1939, 0.5642], ["La", 0.4908, 0.2559, 0.4946], ["O", 0.9375, 0.9327, 0.6635], ["O", 0.2675, 0.8019, 0.8557], ["La", 0.7538, 0.7079, 0.7055], ["O", 0.615, 0.4512, 0.895], ["La", 0.4563, 0.5212, 0.9294], ["O", 0.1054, 0.6334, 0.9945], ["O", 0.2755, 0.2441, 0.5045], ["O", 0.9051, 0.8421, 0.5729], ["La", 0.7581, 0.7405, 0.9071], ["La", 0.7662, 0.4955, 0.6284], ["La", 0.4695, 0.567, 0.7328], ["O", 0.3855, 0.8941, 0.477], ["Y", 0.7427, 0.7533, 0.5663], ["O", 0.1531, 0.154, 0.9749], ["O", 0.8491, 0.5491, 0.9412], ["Y", 0.9967, 0.7746, 0.6295], ["Y", 0.9546, 0.9636, 0.8234], ["O", 0.6778, 0.8441, 0.5098], ["La", 0.5934, 0.5553, 0.8309], ["O", 0.9165, 0.2571, 0.8504], ["Y", 0.2262, 0.7292, 0.9562], ["O", 0.3601, 0.6645, 0.6387], ["O", 0.3535, 0.9515, 0.5676], ["O", 0.0364, 0.4876, 0.8705], ["La", 0.3798, 0.2933, 0.8159], ["O", 0.0672, 0.5906, 0.4833], ["O", 0.4456, 0.8852, 0.7883], ["O", 0.5981, 0.3782, 0.6259], ["O", 0.4475, 0.4073, 0.6955], ["O", 0.2377, 0.9207, 0.7286], ["Y", 0.2276, 0.0019, 0.8682], ["O", 0.925, 0.6008, 0.7463], ["O", 0.293, 0.6764, 0.7367], ["Y", 0.4313, 0.8061, 0.8862], ["Y", 0.8036, 0.4662, 0.7556], ["La", 0.4464, 0.0594, 0.6254], ["O", 0.797, 0.1224, 0.5625], ["Y", 0.0964, 0.0588, 0.6398], ["Y", 0.2633, 0.8209, 0.7859], ["O", 0.4245, 0.8847, 0.6645], ["O", 0.9382, 0.3388, 0.7632], ["Y", 0.4381, 0.4873, 0.6328], ["La", 0.7664, 0.034, 0.5016], ["O", 0.662, 0.606, 0.7598], ["La", 0.2153, 0.48, 0.5121], ["O", 0.2304, 0.196, 0.8625], ["Y", 0.4909, 0.5637, 0.5317], ["O", 0.6263, 0.8963, 0.5933], ["O", 0.7913, 0.186, 0.7165], ["O", 0.417, 0.7473, 0.952], ["O", 0.8295, 0.9686, 0.9332], ["La", 0.077, 0.3136, 0.8141], ["O", 0.4678, 0.2035, 0.9476], ["O", 0.9568, 0.4017, 0.6356], ["O", 0.6381, 0.1413, 0.6318], ["O", 0.7791, 0.6126, 0.8556], ["O", 0.7054, 0.2213, 0.4916], ["O", 0.0333, 0.0223, 0.8832], ["Y", 0.2568, 0.7865, 0.6806], ["O", 0.7929, 0.0524, 0.8437], ["O", 0.191, 0.4639, 0.7977], ["O", 0.4767, 0.7331, 0.5657], ["O", 0.9341, 0.1659, 0.6361], ["O", 0.1045, 0.6608, 0.6739], ["O", 0.162, 0.875, 0.6291], ["O", 0.9119, 0.8157, 0.8675], ["La", 0.5017, 0.9655, 0.7275], ["O", 0.4228, 0.6179, 0.8712], ["La", 0.2679, 0.269, 0.9256], ["O", 0.7691, 0.4163, 0.6949], ["O", 0.5525, 0.0457, 0.4893], ["Y", 0.9983, 0.7495, 0.5219], ["O", 0.1974, 0.9138, 0.9417], ["O", 0.8715, 0.4186, 0.4693], ["O", 0.1158, 0.0848, 0.4658], ["O", 0.829, 0.662, 0.5122], ["O", 0.2427, 0.2144, 0.7688], ["O", 0.1503, 0.9651, 0.8093], ["O", 0.6118, 0.5888, 0.4745], ["La", 0.7837, 0.2056, 0.7953], ["Y", 0.1152, 0.497, 0.6348], ["Y", 0.6509, 0.2591, 0.576], ["O", 0.0937, 0.7044, 0.9134], ["O", 0.1145, 0.3908, 0.5692], ["Y", 0.1193, 0.5713, 0.7396], ["O", 0.2734, 0.15, 0.6365], ["O", 0.3124, 0.65, 0.5106], ["O", 0.8725, 0.8516, 0.7755], ["O", 0.6531, 0.0403, 0.7663], ["Y", 0.9613, 0.2744, 0.5837], ["O", 0.2754, 0.3972, 0.6377], ["O", 0.244, 0.5356, 0.9407], ["La", 0.584, 0.9903, 0.8318], ["O", 0.5893, 0.3929, 0.5294], ["O", 0.5492, 0.1939, 0.836], ["O", 0.3976, 0.3617, 0.8848], ["O", 0.6103, 0.8077, 0.8712], ["Y", 0.0389, 0.5291, 0.9361], ["O", 0.1168, 0.4186, 0.6995], ["O", 0.9264, 0.9154, 0.4815], ["La", 0.6171, 0.2664, 0.6871], ["La", 0.7911, 0.0151, 0.6205], ["La", 0.2752, 0.2761, 0.5807], ["Y", 0.9517, 0.2894, 0.6932], ["Y", 0.8696, 0.126, 0.8971], ["O", 0.4144, 0.9875, 0.8748], ["O", 0.6227, 0.643, 0.9675], ["O", 0.9608, 0.0863, 0.7738], ["Y", 0.5695, 0.2643, 0.8967], ["O", 0.6715, 0.8773, 0.6942], ["O", 0.5887, 0.6227, 0.6704], ["O", 0.8063, 0.3753, 0.5694], ["O", 0.732, 0.3986, 0.8129], ["O", 0.1638, 0.8384, 0.5152], ["Y", 0.5286, 0.7647, 0.633], ["O", 0.0861, 0.6663, 0.58], ["O", 0.8188, 0.6916, 0.6357], ["O", 0.7465, 0.2519, 0.9126], ["La", 0.2056, 0.5976, 0.8516], ["Y", 0.0072, 0.8738, 0.9209], ["La", 0.2704, 0.7535, 0.5756], ["O", 0.3659, 0.4735, 0.5676], ["Y", 0.7516, 0.4816, 0.5187], ["La", 0.8284, 0.9931, 0.7263], ["O", 0.4102, 0.4457, 0.477]]}, "definitions": "The barrier for holes is the channel's valence edge less the insulator's, and that for electrons is the insulator's conduction edge less the channel's. By our own rule, the glass's valence edge passes over one filled level for every 20 anions, which in oxides usually puts it 0.2 to 0.7 eV under the highest, and with nitrogen can put it further. Its conduction edge passes over up to as many empty levels that are spread over fewer than ten atoms.", "run_times": ["r²SCAN and HSE06 on the channel's crystal in our DFT code (8 atoms): 279 s on 16 vCPUs (AMD EPYC).", "melt, quench and vibrations of the glass with PET-MAD, 6 runs (95 atoms): 1,310 to 1,797 s each on 4 vCPUs (AMD EPYC).", "r²SCAN relaxation of the glass in our DFT code, 6 runs (95 atoms): 314 to 618 s each on 16 vCPUs (AMD EPYC, Intel Xeon).", "levels of the glass in our DFT code, once with HSE06 and twice with dielectric-dependent PBE0, 6 runs (95 atoms): 247 to 301 s each on 16 vCPUs (AMD EPYC).", "melt and quench of the insulator on the channel with PET-MAD, 10 runs (230 atoms): 493 to 1,729 s each on 16 vCPUs (AMD EPYC, Intel Xeon).", "r²SCAN relaxation of the stack in our DFT code, 10 runs (230 atoms): 365 to 614 s each on 16 vCPUs (AMD EPYC, Intel Xeon)."]}